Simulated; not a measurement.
{"film": "amorphous GeSe₂", "guest": "V", "charge": "0", "method": "Plane-wave PAW DFT in our DFT code, at Γ, in fixed periodic cells with one added atom of the guest. Many starts were proposed by a learned potential, and r²SCAN found every structure here, with a cutoff of 330 eV, coarse grids and a held total spin. Energies are single points at those structures, with a free spin and the program's search for lower electronic states, in r²SCAN, r²SCAN+rVV10 and PBEsol at 570 eV, and in HSE06 and DD-PBE0 at 510 eV. (The cutoffs are smooth, and the program's warnings quote their upper ends, 10% higher.) Another method may prefer another site, spin or path than r²SCAN's. DD-PBE0 is PBE0 with 1/ε∞ of exact exchange, here 0.18. A full shell with a wide gap was tested for a magnetic state only in r²SCAN. There is no spin–orbit coupling, and no thermal or zero-point term. A cell's highest filled and lowest empty Kohn–Sham levels are given where they lie at the guest, shifted for its images, which can put them outside the gap.", "cells": "The film is modelled by 6 periodic cells, with no surface, which were chosen from 10 for a low energy and a wide gap. First a learned NEP potential quenched them from the melt at a median rate of about 0.5 K/ps under 0.3 GPa, and the learned PET-MAD-S 1.6 annealed those. r²SCAN, in an earlier build of our DFT code, then aged each by keeping whichever of over 100 local disturbances lowered it, and r²SCAN+rVV10 relaxed it to zero stress. This record uses 3 of them. ", "check_against_measurements": "This film and charge haven't been checked. In the method's main check, which it missed, singly charged ions' barriers in SiO₂ and As₂Se₃ were about a quarter too low. Six looser comparisons were from 56% too low to 31% too high, and four disputed or doubtful measurements were missed by factors of 2 to 9.", "known_errors": "Cells' barriers scatter by a median 21% of their mean. A missed chain leaves a barrier too high, and a missed site too low. Searched twice as hard from another seed, 11 barriers under 2.8 eV moved by a mean of 7% (37% at worst). Higher ones are usually too high: 11 moved by a mean of 12% (39% at worst), mostly downwards. The RPA, at r²SCAN's structures, differed from 113 full shells' barriers by a mean of 4%, and VASP's r²SCAN from 14 barriers by 1%. In cells four times as large, 9 barriers at charge +1 moved by a mean of 1.4%, and 3 other saddles weren't found again. Real films have rarer and deeper traps, and other defects, than a few small cells do.", "film_alone": {"atoms_in_a_cell": {"Ge": 34, "Se": 68}, "density_g_per_cm3": 4.15, "r²SCAN_permittivity_at_Γ_as_a_median_of_three_cells": {"static": 7.86, "optical": 5.7}, "flaws_summed_over_these_cells": {"Ge with 2 bonds": 5, "Ge with 3 bonds": 3, "Se with 3 bonds": 4, "Se with 1 bonds": 1}}, "definitions": "A cell's barrier is the highest top on the lowest chain of hops found that takes the guest from its lowest site to a site at least 10 Å away, and counts from the lowest site. The search, in r²SCAN, pulled the guest from the low sites in many directions, ran elastic bands between some of them, converged the saddles that mattered, and relaxed to both sides of each. The other methods were run only at the first site and r²SCAN's one or two highest tops, so they can miss their own highest. It's that atom's own barrier, with no field and no other defect. The charge is the whole cell's, and the barrier has no correction for its images. The film's strain energy is that of its atoms as they stand, with the guest taken away, over the untouched film. Its lasting change compares the last site with the first, each emptied and relaxed. Two of the film's atoms count as bonded up to 0.33 Å over their covalent radii's sum, unless both are Si, Ge, B or P and they share two or more N, O or C neighbours. A bond is listed as broken or made only if their distance also changes by over 0.5 Å, and a metal's contacts with metals, Si or Ge aren't listed.", "this_charge's_mean_energy_over_the_stablest_at_mid-gap_eV": {"r²SCAN": 0.0, "HSE06": 0.0}, "mean_barrier_eV": {"r²SCAN": 1.92, "r²SCAN+rVV10": 1.9, "PBEsol": 1.85, "HSE06": 2.0, "DD-PBE0": 1.96}, "methods_spread_percent_of_r²SCAN's": 8, "methods_agree_on_the_cells'_order": true, "rates": {"about": "log₁₀ of the rate a second of such a move, from each method's mean barrier, with an assumed prefactor of 10¹³ a second, no field, and the film and the charge unchanged. An error of 0.2 eV is 1.5 powers of ten at 400 °C.", "100 °C": {"r²SCAN": -12.9, "r²SCAN+rVV10": -12.7, "PBEsol": -12.0, "HSE06": -14.0, "DD-PBE0": -13.5, "r²SCAN's_slowest_and_fastest_cells": [-19.6, -7.3]}, "400 °C": {"r²SCAN": -1.4, "r²SCAN+rVV10": -1.2, "PBEsol": -0.9, "HSE06": -2.0, "DD-PBE0": -1.7, "r²SCAN's_slowest_and_fastest_cells": [-5.1, 1.7]}}, "by_cell": {"cell 1": {"search": "131 pulls and 11 bands met 139 sites and 23 converged saddles, in 9,843 force calls, of which the last 4,249 gained little or nothing.", "barrier_eV": {"r²SCAN+rVV10": 2.38, "PBEsol": 2.33, "HSE06": 2.62, "DD-PBE0": 2.55}, "r²SCAN": {"lowest_site": {"film's_bonds_changed": {"broken": {"Ge–Se": 2}}, "neighbours_Å": "Se 2.59, Se 2.59, Se 2.65, Se 2.67, Se 2.68, Se 2.69, Ge 3.20", "guest's_Bader_charge_e": 1.24, "cell's_moment_μB": 3.0, "guest's_Hirshfeld_moment_μB": 2.51, "highest_filled_level": {"share_on_the_guest": 0.57}, "film's_strain_energy_eV": 2.46, "atoms_within_3.6_Å_of_the_guest_xyz": "Se -1.66 1.74 0.95; Se 1.63 -1.75 -1.00; Se 0.73 1.87 -1.73; Se 2.12 0.85 1.39; Se -2.13 -0.74 -1.46; Se -0.55 -1.83 1.89; Ge -0.74 0.38 -3.09; Ge 1.39 -0.86 2.93; Ge 0.49 -3.31 0.25; Ge -0.50 3.34 -0.32"}, "highest_top": {"distance_from_the_lowest_site_Å": 10.7, "film's_bonds_changed_since_then": {"made": {"Se–Se": 1}}, "neighbours_Å": "Se 2.57, Se 2.62, Se 2.63, Se 2.63, Ge 3.06, Ge 3.18", "guest's_Bader_charge_e": 1.2, "cell's_moment_μB": 3.0, "guest's_Hirshfeld_moment_μB": 2.67, "film's_strain_energy_eV": 2.75, "atoms_within_3.6_Å_of_the_guest_xyz": "Se 0.30 -0.17 2.54; Se -1.13 2.28 0.64; Se 0.17 0.49 -2.58; Se -2.16 -1.34 0.68; Ge -0.31 -3.02 -0.36; Ge 2.99 -1.00 -0.39"}, "hops": [{"top_eV": 1.75, "neighbours_at_the_top_Å": "Se 2.52, Se 2.56, Se 2.61, Se 2.65, Ge 2.88, Ge 3.06, Se 3.33", "next_site_eV": 1.35, "neighbours_there_Å": "Se 2.47, Se 2.51, Se 2.53, Se 2.60, Ge 2.71", "guest_moves_Å": 3.2, "film's_largest_move_Å": 0.5, "lesser_sites_passed": 1}, {"top_eV": 1.79, "neighbours_at_the_top_Å": "Se 2.53, Se 2.55, Se 2.64, Se 2.68, Se 2.85, Ge 3.04", "next_site_eV": 1.51, "neighbours_there_Å": "Se 2.53, Se 2.58, Ge 2.66, Se 2.69, Se 2.73, Se 2.77", "guest_moves_Å": 1.4, "film's_largest_move_Å": 1.3, "lesser_sites_passed": 1}, {"top_eV": 1.88, "neighbours_at_the_top_Å": "Se 2.47, Se 2.55, Se 2.62, Se 2.75, Ge 3.19, Se 3.25", "next_site_eV": 0.87, "neighbours_there_Å": "Se 2.61, Se 2.63, Se 2.65, Se 2.67, Se 2.71, Se 2.89", "guest_moves_Å": 2.8, "film's_largest_move_Å": 0.8, "lesser_sites_passed": 2}, {"top_eV": 1.6, "neighbours_at_the_top_Å": "Se 2.61, Se 2.64, Se 2.65, Se 2.66, Ge 2.68", "next_site_eV": 1.35, "neighbours_there_Å": "Se 2.61, Se 2.64, Se 2.65, Ge 2.72, Se 2.74, Se 2.83", "guest_moves_Å": 1.5, "film's_largest_move_Å": 0.8}, {"top_eV": 1.68, "neighbours_at_the_top_Å": "Se 2.54, Se 2.58, Se 2.65, Ge 2.72, Se 2.81", "next_site_eV": 1.27, "neighbours_there_Å": "Ge 2.57, Se 2.58, Se 2.62, Se 2.64, Se 2.70, Se 3.31", "guest_moves_Å": 1.9, "film's_largest_move_Å": 0.8}, {"neighbours_at_the_top_Å": "Se 2.57, Se 2.62, Se 2.63, Se 2.63, Ge 3.06, Ge 3.18", "next_site_eV": 1.97, "neighbours_there_Å": "Se 2.58, Se 2.67, Se 2.69, Se 2.70, Se 2.70, Ge 2.74", "guest_moves_Å": 3.4, "film's_largest_move_Å": 1.3, "lesser_sites_passed": 3}], "film's_bonds_changed_at_the_end": {"broken": {"Ge–Se": 1}, "made": {"Se–Se": 1}}, "lasting_change_in_the_film_eV": 0.0}}, "cell 2": {"search": "146 pulls and 23 bands met 77 sites and 7 converged saddles, in 6,793 force calls, of which the last 4,225 gained little or nothing.", "barrier_eV": {"r²SCAN": 1.51, "r²SCAN+rVV10": 1.5, "PBEsol": 1.62, "HSE06": 1.5, "DD-PBE0": 1.51}, "r²SCAN": {"lowest_site": {"film's_bonds_changed": {"broken": {"Se–Se": 1}, "made": {"Ge–Se": 1}}, "neighbours_Å": "Ge 2.53, Se 2.55, Se 2.59, Se 2.61, Se 2.64, Se 2.67", "guest's_Bader_charge_e": 1.18, "cell's_moment_μB": 3.0, "guest's_Hirshfeld_moment_μB": 2.5, "highest_filled_level": {"share_on_the_guest": 0.66}, "film's_strain_energy_eV": 1.74, "atoms_within_3.6_Å_of_the_guest_xyz": "Ge 1.57 1.46 1.34; Se -1.20 -1.76 -1.40; Se -0.81 1.69 -1.78; Se 2.30 -0.62 -1.06; Se 0.89 -1.02 2.27; Se -2.29 0.25 1.34; Ge 2.32 -2.16 0.81; Ge -2.82 1.78 -0.44; Ge -2.83 -1.92 0.44"}, "highest_top": {"distance_from_the_lowest_site_Å": 3.8, "film's_bonds_changed_since_then": {"broken": {"Ge–Se": 1}}, "neighbours_Å": "Se 2.46, Se 2.52, Se 2.60, Se 2.65", "guest's_Bader_charge_e": 1.23, "cell's_moment_μB": 3.0, "guest's_Hirshfeld_moment_μB": 2.64, "lowest_empty_level": {"share_on_the_guest": 0.37}, "film's_strain_energy_eV": 1.97, "atoms_within_3.6_Å_of_the_guest_xyz": "Se 0.42 -0.33 2.40; Se -1.27 -2.18 -0.07; Se -1.21 2.23 0.58; Se 1.61 -0.06 -2.10; Ge 2.03 -1.99 2.08"}, "hops": [{"top_eV": 1.27, "neighbours_at_the_top_Å": "Ge 2.54, Se 2.56, Se 2.57, Se 2.67, Se 3.02", "next_site_eV": 0.87, "neighbours_there_Å": "Ge 2.47, Se 2.52, Se 2.61, Se 2.64, Se 2.72", "guest_moves_Å": 2.7, "film's_largest_move_Å": 0.6, "lesser_sites_passed": 1}, {"top_eV": 1.51, "neighbours_at_the_top_Å": "Se 2.46, Se 2.52, Se 2.60, Se 2.65", "next_site_eV": 0.64, "neighbours_there_Å": "Se 2.50, Se 2.59, Se 2.59, Se 2.73", "guest_moves_Å": 3.8, "film's_largest_move_Å": 0.5, "lesser_sites_passed": 1}, {"top_eV": 1.18, "neighbours_at_the_top_Å": "Se 2.45, Se 2.60, Se 2.62, Se 2.86, Ge 3.31", "next_site_eV": 0.92, "neighbours_there_Å": "Se 2.54, Se 2.67, Ge 2.71, Se 2.74, Se 2.81, Se 2.89", "guest_moves_Å": 2.7, "film's_largest_move_Å": 0.8, "lesser_sites_passed": 1}, {"top_eV": 1.13, "neighbours_at_the_top_Å": "Se 2.47, Se 2.61, Se 2.67, Se 2.75", "next_site_eV": 0.53, "neighbours_there_Å": "Se 2.51, Se 2.63, Se 2.65, Se 2.70, Se 2.87", "guest_moves_Å": 1.6, "film's_largest_move_Å": 1.0}, {"top_eV": 0.82, "top_is": "the highest point of a pull or a band, as no saddle converged", "neighbours_at_the_top_Å": "Se 2.48, Se 2.60, Se 2.62, Se 2.67", "next_site_eV": 0.5, "neighbours_there_Å": "Se 2.53, Se 2.63, Se 2.63, Se 2.67, Se 2.69", "guest_moves_Å": 1.4, "film's_largest_move_Å": 0.7}, {"top_eV": 1.09, "top_is": "the highest point of a pull or a band, as no saddle converged", "neighbours_at_the_top_Å": "Se 2.49, Se 2.56, Se 2.59, Se 2.59", "next_site_eV": 0.67, "neighbours_there_Å": "Se 2.62, Se 2.62, Se 2.64, Se 2.66, Se 2.70, Ge 2.84, Se 2.90", "guest_moves_Å": 1.6, "film's_largest_move_Å": 1.0}], "film's_bonds_changed_at_the_end": "none", "lasting_change_in_the_film_eV": 0.0}}, "cell 3": {"search": "8 paths that a learned potential proposed, 138 pulls and 14 bands met 151 sites and 34 converged saddles, in 11,909 force calls, of which the last 4,534 gained little or nothing.", "barrier_eV": {"r²SCAN": 1.85, "r²SCAN+rVV10": 1.82, "PBEsol": 1.59, "HSE06": 1.87, "DD-PBE0": 1.82}, "r²SCAN": {"lowest_site": {"film's_bonds_changed": {"broken": {"Se–Se": 1}}, "guest's_Bader_charge_e": 1.37, "cell's_moment_μB": 3.0, "guest's_Hirshfeld_moment_μB": 1.91, "film's_strain_energy_eV": 2.87, "atoms_within_3.6_Å_of_the_guest_xyz": "Se 2.11 1.13 -0.06; Se -0.84 -0.56 2.20; Se -1.22 -0.34 -2.08; Se 1.30 -2.34 -0.32; Se -1.36 2.35 -0.04; Ge -0.61 -2.54 -1.77; Ge -1.60 1.62 2.27"}, "highest_top": {"distance_from_the_lowest_site_Å": 1.5, "film's_bonds_changed_since_then": {"broken": {"Ge–Se": 1}}, "neighbours_Å": "Se 2.41, Ge 2.48, Se 2.60, Se 2.61, Se 2.63, Se 2.78", "guest's_Bader_charge_e": 1.29, "cell's_moment_μB": 3.0, "guest's_Hirshfeld_moment_μB": 2.23, "highest_filled_level": {"share_on_the_guest": 0.49}, "lowest_empty_level": {"share_on_the_guest": 0.13}, "film's_strain_energy_eV": 3.3}, "hops": [{"top_eV": 1.85, "neighbours_at_the_top_Å": "Se 2.41, Ge 2.48, Se 2.60, Se 2.61, Se 2.63, Se 2.78", "next_site_eV": 0.86, "neighbours_there_Å": "Se 2.50, Se 2.58, Se 2.58, Se 2.60, Se 2.77, Ge 2.97", "guest_moves_Å": 2.8, "film's_largest_move_Å": 2.3, "lesser_sites_passed": 1}, {"top_eV": 1.8, "neighbours_at_the_top_Å": "Ge 2.46, Se 2.55, Se 2.55, Se 2.61, Se 2.70, Se 2.77", "next_site_eV": 1.24, "guest_moves_Å": 0.3, "film's_largest_move_Å": 1.8}, {"top_eV": 1.73, "next_site_eV": 0.93, "neighbours_there_Å": "Se 2.49, Se 2.50, Se 2.56, Ge 2.59, Se 2.63, Se 2.68", "guest_moves_Å": 1.9, "film's_largest_move_Å": 1.5, "lesser_sites_passed": 2}, {"top_eV": 1.83, "neighbours_at_the_top_Å": "Se 2.46, Se 2.50, Ge 2.58, Se 2.68, Se 2.74, Se 2.80", "next_site_eV": 1.03, "neighbours_there_Å": "Se 2.50, Se 2.53, Se 2.61, Se 2.66, Se 2.79", "guest_moves_Å": 3.1, "film's_largest_move_Å": 1.8, "lesser_sites_passed": 6}, {"top_eV": 1.7, "neighbours_at_the_top_Å": "Se 2.53, Se 2.54, Se 2.58, Se 2.73, Se 2.79", "next_site_eV": 0.6, "neighbours_there_Å": "Se 2.45, Se 2.53, Se 2.56, Se 2.62, Se 2.65", "guest_moves_Å": 4.2, "film's_largest_move_Å": 1.1, "lesser_sites_passed": 5}, {"top_eV": 1.42, "neighbours_at_the_top_Å": "Se 2.52, Se 2.57, Se 2.61, Se 2.76, Se 2.96", "next_site_eV": 1.28, "neighbours_there_Å": "Se 2.54, Se 2.66, Se 2.72, Se 2.76, Se 2.87, Se 2.89", "guest_moves_Å": 1.7, "film's_largest_move_Å": 1.4}], "film's_bonds_changed_at_the_end": {"broken": {"Ge–Se": 3}, "made": {"Ge–Se": 1, "Se–Se": 1}}, "lasting_change_in_the_film_eV": -0.75}}}, "doubts": ["Some of these results are doubtful; see the notes after them."], "notes_on_the_results": {"doubts": ["At the lowest site in cell 1, the guest binds to or undoes a flaw of the cell's own (Ge with 2 bonds), which may hold some of the charge, and may be rarer in a real film.", "At the lowest site in cell 2, the guest binds to or undoes a flaw of the cell's own (Ge with 2 bonds), which may hold some of the charge, and may be rarer in a real film.", "At the lowest site in cell 3, in r²SCAN, r²SCAN+rVV10 and PBEsol, an electron lies in the film, away from the guest.", "At the lowest site in cell 3, in HSE06 and DD-PBE0, much of the spin lies in the film, away from the guest.", "At the highest top in cell 3, the state in PBEsol has a moment of about 1 μB, but the structure was found with 3.", "At the highest top in cell 3, the program questions the state or energy in PBEsol (changed_orbitals).", "At the lowest site in cell 3, the guest binds to or undoes a flaw of the cell's own (Se with 1 bonds), which may hold some of the charge, and may be rarer in a real film."]}, "run_times": ["further relaxations at one charge, in r²SCAN at the searches' cutoff, in our DFT code, 3 runs (103 atoms): 271 to 303 s each on one H100.", "a stretch of the search for hops, in r²SCAN at the searches' cutoff, in our DFT code, 4 runs (103 atoms): 1,217 to 2,843 s each on one H100.", "bands that could complete a lower chain, in r²SCAN at the searches' cutoff, in our DFT code, 3 runs (103 atoms): 103 to 193 s each on one H100.", "single points in r²SCAN, with the search for lower states, in our DFT code, 11 runs (102 to 103 atoms): 595 to 5,336 s each on 8 vCPUs (AMD EPYC 9755).", "single points in r²SCAN, then r²SCAN+rVV10, then PBEsol, with the search for lower states, in our DFT code, 7 runs (103 atoms): 755 to 1,469 s each on 8 vCPUs (AMD EPYC 9755).", "single points in HSE06, then DD-PBE0, with the search for lower states, in our DFT code, 7 runs (103 atoms): 47 to 100 s each on one H100.", "relaxations of the film with the guest taken out, in r²SCAN at the searches' cutoff, in our DFT code, 3 runs (102 atoms): 857 to 1,398 s each on 4 vCPUs (AMD EPYC 9755).", "searches for saddles and their ends with a learned potential, and not DFT, 2 runs (103 atoms): 273 to 727 s each on one shared H100.", "saddles from proposed paths, in r²SCAN at the searches' cutoff, in our DFT code (103 atoms): 900 s on one H100."]}